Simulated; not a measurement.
{"formula": "TiMnRu2", "space_group": "P4/mmm", "property": "plasma frequency and Fermi velocity", "method": {"name": "r²SCAN", "program": "The DFT code and BoltzTraP2 26.3.1", "known_error": "In our tests on 28 metals, its plasma frequencies missed the measured ones by 13% in the median and were mostly too high, most of all in the magnets Fe and FeSn, at 1.7 and 2.6 times the measured."}, "notes": ["BoltzTraP2 interpolated the bands from 7456 irreducible k-points. The sums over the Fermi surface are at 300 K, without spin–orbit coupling, averaged over magnetic domains. The plasma frequency is Drude's, unscreened. All electrons are taken to have one mean free path λ, which isn't calculated. Correlations that make electrons heavier are left out.", "These are the figures of the magnetic order that is given, and can change much with that order.", "The remaining notes are on the crystal's structure and ground state.", "r²SCAN can give a metal moments that are too large, or that the real one lacks, and can choose the wrong order."], "structure": {"cell": {"a": 3.05, "c": 6.028}, "sites": [["Ti", "1a", 0, 0, 0], ["Mn", "1b", 0, 0, 0.5], ["Ru", "2h", 0.5, 0.5, 0.2468]], "relaxed_in": "r²SCAN", "starting_structure": "a calculated one from the Alexandria database"}, "values": {"plasma_frequency_eV": 3.01, "rms_fermi_velocity_1e5_m_per_s": 2.75, "resistivity_times_mean_free_path_1e-16_ohm_m2": 18.5, "lowest_plasma_frequency_eV": 2.95, "highest_plasma_frequency_eV": 3.12, "resistivity_times_mean_free_path_along_best_axis_1e-16_ohm_m2": 17.3, "resistivity_times_mean_free_path_along_worst_axis_1e-16_ohm_m2": 19.1}, "ground_state": {"method": "r²SCAN", "program": "dft", "energy_above_hull_meV_per_atom": 31, "magnetic_order": "antiferromagnetic"}, "notes_on_the_results": {"notes": ["The plasma frequency is 2.95 eV in the ab plane and 3.12 along c, with a root mean square of 3.01. On their own k-mesh, these sums have 0.64 states per eV and atom at the Fermi level.", "The resistivity times λ is 19.1 × 10⁻¹⁶ Ω m² in the ab plane and 17.3 along c, with a harmonic mean of 18.5."]}, "run_times": {"this_property": ["r²SCAN single point with band energies, 40 runs (16 atoms, 384 k-points, spin-polarised): from 18 s (bands at 64 k-points) to 3.2 min (bands at 373 k-points) on 16 vCPUs, summing to 68 min.", "BoltzTraP2, band interpolation and Boltzmann transport, 5 runs (16 atoms): from 5 s (20 bands, 168 irreducible k-points) to 63 s (20 bands, 2,662 irreducible k-points) on 4 vCPUs (AMD EPYC), summing to 95 s.", "BoltzTraP2, band interpolation and Boltzmann transport (16 atoms, 20 bands, 7,456 irreducible k-points): 2.9 min on 32 vCPUs (Intel Xeon).", "Together these used 20 vCPU-hours."]}}